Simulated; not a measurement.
{"formula": "Nb3Ge", "space_group": "Pm-3n", "property": "surface energy and work function", "of": {"face": "(2 1 1)", "termination": "Nb, with NbGe at 0.53 Å beneath it as cut"}, "method": {"name": "r²SCAN on a slab", "program": "dft", "known_error": "In our r²SCAN tests, work functions were 0.2 eV too low on average and up to 0.7 (37 faces of 16 crystals), and five elements' mean surface energies within 21% of measurement; compounds' are untested."}, "notes": ["The surface stress is rough: in our test on one face of a metal, it went from 0.8 to 1.9 N/m with the mesh and the thickness.", "The cut breaks 30.8 Nb–Nb (2.57 to 3.15 Å) and 24.7 Nb–Ge (2.88 Å) bonds per nm², for the two new faces together.", "The slab is bare and stoichiometric. A learned potential (PET-OMat) chose its cut and starting positions, from which r²SCAN relaxed it. A reconstruction may have been missed, and no other thickness was tried.", "The remaining notes are on the crystal's structure and ground state.", "A real form can lie above another if it is made at high pressure or temperature. DFT can also misrank two forms, as r²SCAN puts rutile above anatase, and hcp Co above bcc."], "caution": "The crystal's structure or ground state is in some doubt; see the notes after the results.", "structure": {"cell": {"a": 5.147}, "sites": [["Nb", "6c", 0.25, 0, 0.5], ["Ge", "2a", 0, 0, 0]], "relaxed_in": "r²SCAN", "starting_structure": "a calculated one from the Materials Project", "slab": {"atoms": 40, "thickness_A": 10.5, "surface_cell": {"a": 7.28, "b": 8.91, "gamma": 90.0}}}, "values": {"surface_energy_J_per_m2": 1.99, "work_function_eV": 3.79, "tensile_surface_stress_averaged_over_directions_N_per_m": 1.6, "outer_atoms_move_out_from_slab_middle_A": {"Nb": -0.25}}, "ground_state": {"method": "r²SCAN", "program": "dft", "energy_above_hull_meV_per_atom": 50, "magnetic_order": "ferromagnetic", "kind_of_order_is_decided_in_this_method": false}, "notes_on_the_results": {"notes": ["The slab loses the crystal's weak moments, of up to 0.09 μB, so its energy is counted from the crystal without them. A run of one of its faces passed through a lower state, so a slab with moments may be lower.", "The remaining notes are on the crystal's structure and ground state.", "Another structure of this formula, one from the Materials Project in space group P4_2/n, lies 42 meV per atom below the crystal.", "The magnetic order is undecided, since the lowest states are too close to rank with confidence. DFT often gives a metal weak moments that the real one lacks, so this one's may not be real."]}, "run_times": {"this_property": ["The learned potential PET-OMat, screening and relaxations of candidate slabs, 3 runs (at most 96 atoms): from 37 s (1 face) to 2.1 min (8 faces) on 16 vCPUs (AMD EPYC), summing to 3.4 min.", "r²SCAN relaxation in a fixed cell, 5 runs (spin-polarised, cell with vacuum): from 5.5 min (24 atoms, 35 k-points, 5 steps) to 26 min (48 atoms, 21 k-points, 5 steps) on 16 vCPUs, summing to 67 min.", "r²SCAN relaxation in a fixed cell (16 atoms, 49 k-points, spin-polarised, cell with vacuum, 6 steps): 44 s on one H100 GPU.", "r²SCAN single point, 11 runs: from 64 s (40 atoms, 56 k-points, cell with vacuum) to 21 min (48 atoms, 44 k-points, spin-polarised, cell with vacuum) on 16 vCPUs, summing to 55 min.", "r²SCAN single point, 5 runs (8 atoms): from 85 s (1,736 k-points) to 5.3 min (1,584 k-points, spin-polarised) on 4 vCPUs, summing to 17 min.", "Together these used 35 vCPU-hours and 44 s of an H100.", "These runs were for 5 cuts of its faces together."]}}